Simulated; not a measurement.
{"formula": "Sr5Zn3", "space_group": "I4/mcm", "property": "magnetic ground state among collinear orders", "method": {"name": "r²SCAN", "program": "dft", "known_error": "On metals with no moment on V to Ni or in an f shell in our tests, it told rightly whether a magnet has a net moment or is an antiferromagnet in 4 of 7, gave moments to 7 of 18 that have no magnetic order, and made weak magnets' moments several times too large. Its competing phases and elements may have used any of our builds. Put on one zero, their energies agreed within 0.13 meV per atom in nine of ten, but about one magnetic run in fifty ended in another state."}, "notes": ["The moments are spins alone, and a site's is that within a sphere whose radius is about 0.4 of its atom's shortest bond.", "A label such as Zn1 counts that element's sites, in the structure's order.", "r²SCAN can give a metal moments that are too large, or that the real one lacks, and can choose the wrong order."], "caution": "Some of these results are doubtful; see the notes after them.", "structure": {"cell": {"a": 8.181, "c": 17.209}, "sites": [["Sr", "4c", 0, 0, 0], ["Sr", "16l", 0.177, 0.677, 0.1476], ["Zn", "4a", 0, 0, 0.25], ["Zn", "8h", 0.3936, 0.8936, 0]], "relaxed_in": "r²SCAN", "starting_structure": "a calculated one, made by putting other elements into a structure from the Materials Project or the Crystallography Open Database and relaxing it with the learned potential PET-OMat"}, "values": {"magnetic_order": "ferromagnetic", "kind_of_order_is_decided_in_this_method": true, "net_moment_μB_per_formula_unit": 0.33, "magnetisation_T": 0.013, "site_moments_μB": {"Zn1": 0.31}, "spin_polarisation_at_fermi_level_percent": -19, "list_of_orders": [{"order": "parallel spins", "energy_meV_per_magnetic_atom": 0}, {"order": "spins opposed in none of the Zn1–Zn1 pairs at 5.78 Å and half at 8.60 Å", "energy_meV_per_magnetic_atom": 21}, {"order": "spins opposed in none of the Zn1–Zn1 pairs at 5.78 Å and all at 8.60 Å", "energy_meV_per_magnetic_atom": 27}, {"order": "spins opposed in half of the Zn1–Zn1 pairs at 5.78 Å and half at 8.60 Å (0.2 μB on Zn)", "energy_meV_per_magnetic_atom": 32}]}, "ground_state": {"method": "r²SCAN", "program": "dft", "energy_above_hull_meV_per_atom": 14}, "notes_on_the_results": {"notes": ["By their coarse meshes of k-points, the list's energies can be several meV off.", "The polarisation is averaged over about 0.1 eV, and is negative since it favours the minority spin.", "This is the lowest state found from nine collinear starts. The list's distances and energies, per magnetic atom, are from rougher runs with fewer k-points, on the structure relaxed from parallel spins. With the two compared states relaxed and with the full k-points, the best other state (spins opposed in none of the pairs at 5.78 Å and all at 8.60 Å) lies 22 meV per magnetic atom higher. The list leaves out further states, from +42 up. The atoms that count as magnetic here are 1/3 of the Zn."]}}